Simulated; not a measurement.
{"material": "amorphous Ag₂₁Te₇₉", "family": "selector and phase-change alloys", "design": {"base": "Te", "second": "Ag", "second_percent": 21, "third": null, "third_percent": 0, "fourth": null, "fourth_percent": 0}, "nominal_atomic_percent": {"Ag": 21.0, "Te": 79.0}, "method": "One cell of this glass, which learned potentials quenched from the melt and DFT then relaxed. One cell's values scatter about the glass's. The melts were cooled under a load, which was chosen to bring six trial glasses near their measured densities. So fast a quench leaves more disorder than a real glass has, and the composition may really crystallise or unmix. VASP then calculated the cells in r²SCAN+rVV10 at one k-point, without spin. A learned potential proposes how the ions follow a strain or a field, and directions in which it slides are pinned. That can leave one cell's modulus a fifth too high. The moduli are Voigt's averages, an upper bound. Neighbours are counted within 0.4 Å of the sum of their covalent radii but not across four-membered rings, and their means are over the atoms. The mean bond length averages each kind of bond's median. The formation energy is from the elements' crystals and molecules, with no correction. The electrons' responses are plain r²SCAN's. The spectrum is of independent electrons on a finer mesh, with the empty bands raised by HSE06's shift. Tauc's line is fitted where α is 100,000 to 400,000 per cm. The index is at 1550 nm, from that spectrum alone. The index leaves out the defects' absorption, below the Tauc gap or under 0.25 eV in r²SCAN. A nearly gapless cell's index can be a fifth from the others'.", "check_against_measurements": {"summary": "Against measurements on chalcogenide films and glasses, this method's mean error, and its root-mean-square error in a change, were: density 3% low and 4% (32 cases, and 1 with no value); Young's modulus 14% low and 20% (32 cases); index 7% high and 11% (18 cases); dielectric constant κ 4% high and 24% (8 cases, and 2 with no value); Tauc gap 22% low and 29% (27 cases). Over amorphous materials of all sorts, they were 1% high and 2% for 50 bond lengths, and 1% high and 13% for 53 coordination numbers. Between like materials the Tauc gap did no better than predicting no change. There were too few cases to judge dielectric constant κ. No formation energy or thermal conductivity was compared.", "properties": {"density": {"bar": "met", "least_change_taken_as_resolved": "10%"}, "Young's modulus": {"bar": "missed, with an error in a change of 20%, against a bar of 13% and 44% for predicting no change", "least_change_taken_as_resolved": "22%"}, "refractive index": {"bar": "missed, with an error in a change of 11%, against a bar of 3.5% and 22% for predicting no change", "least_change_taken_as_resolved": "13%"}, "mean bond length": {"bar": "missed, with an error in a change of 2.7% among films, against a bar of 2% and 22% for predicting no change", "least_change_taken_as_resolved": "4%"}, "mean coordination number": {"bar": "missed, with an error in a change of 13% (15% among films), against a bar of 10% and 69% for predicting no change", "least_change_taken_as_resolved": "17%"}}, "failed": {"Tauc gap, between like materials": "an error in a change of 29%, against a bar of 9% and 24% for predicting no change"}}, "atoms_in_the_cell": {"Ag": 22, "Te": 82}, "density_g_per_cm3": 6.548, "youngs_modulus_gpa": 23.958, "mean_coordination": 3.712, "mean_bond_length_angstrom": 2.903, "formation_energy_ev_per_atom": 0.079, "refractive_index": 5.593, "bulk_modulus_gpa": 26.996, "shear_modulus_gpa": 8.86, "hse06_gap_between_levels_at_gamma_ev": 0.256, "failures": ["It gave no response to a field. Its gap in r²SCAN is under 0.25 eV, which is too narrow for a finite field."], "structure_from_the_learned_potential": {"cubic_cell_side_angstrom": 14.656, "positions_angstrom": {"Ag": [[14.628, 7.816, 5.159], [14.416, 11.516, 0.701], [7.248, 0.806, 5.595], [5.828, 13.268, 8.619], [6.256, 0.809, 11.227], [5.91, 3.622, 10.177], [10.313, 4.691, 13.038], [1.8, 13.517, 7.199], [8.13, 11.761, 7.846], [10.376, 13.714, 12.306], [10.733, 13.126, 4.246], [8.195, 5.245, 9.189], [6.815, 6.85, 0.99], [12.422, 11.217, 5.517], [2.848, 1.31, 0.651], [13.983, 4.076, 10.524], [9.784, 6.335, 0.64], [1.751, 2.97, 11.564], [1.105, 4.649, 2.243], [4.418, 7.086, 3.619], [4.148, 12.806, 13.449], [6.046, 7.52, 6.19]], "Te": [[3.888, 1.325, 12.74], [14.62, 14.121, 12.584], [12.205, 7.497, 3.841], [12.739, 10.445, 2.672], [4.454, 12.1, 10.766], [9.724, 9.492, 0.023], [7.438, 11.108, 11.446], [12.892, 8.956, 7.127], [0.372, 9.617, 13.391], [4.473, 9.43, 4.954], [8.264, 13.756, 10.026], [13.54, 13.694, 4.136], [10.229, 11.925, 1.572], [4.21, 4.166, 12.375], [9.275, 7.48, 12.486], [6.191, 13.295, 2.305], [2.127, 6.148, 8.747], [0.212, 11.435, 8.882], [0.901, 9.584, 2.893], [10.31, 10.896, 11.84], [8.604, 3.308, 11.229], [7.84, 5.912, 4.757], [0.334, 3.872, 5.896], [0.613, 1.85, 9.246], [11.992, 4.655, 4.157], [13.848, 11.405, 11.509], [9.792, 14.323, 6.648], [9.282, 10.966, 5.422], [9.391, 1.646, 9.065], [10.623, 1.629, 0.532], [7.338, 10.405, 3.29], [8.911, 2.591, 4.23], [6.988, 12.563, 13.909], [12.37, 12.945, 8.08], [0.15, 2.158, 13.805], [3.787, 10.333, 0.302], [5.844, 4.866, 2.788], [1.705, 7.923, 10.886], [1.808, 5.85, 4.632], [4.939, 4.795, 6.487], [14.091, 0.497, 6.48], [12.35, 2.656, 12.318], [8.06, 0.43, 13.3], [9.253, 0.329, 2.635], [1.605, 1.85, 3.039], [7.141, 3.124, 7.524], [12.46, 7.109, 0.989], [8.766, 7.733, 2.858], [2.116, 9.097, 6.518], [5.996, 13.014, 5.934], [1.755, 13.38, 0.039], [10.633, 10.899, 9.007], [13.134, 4.365, 1.451], [12.598, 6.472, 12.542], [4.835, 1.307, 8.843], [0.698, 5.686, 12.528], [10.379, 7.694, 6.501], [4.707, 7.383, 11.927], [8.822, 3.76, 0.656], [3.586, 14.263, 5.046], [6.951, 5.961, 13.005], [3.211, 10.158, 9.119], [5.525, 1.335, 1.612], [3.758, 7.253, 0.802], [6.722, 9.26, 8.309], [12.624, 7.744, 9.962], [8.991, 7.868, 9.142], [10.798, 4.953, 6.991], [0.918, 7.525, 0.897], [6.52, 9.642, 0.409], [11.287, 1.883, 5.772], [2.589, 3.003, 7.457], [2.566, 14.346, 9.678], [13.817, 5.659, 8.302], [5.125, 6.157, 9.275], [4.833, 2.085, 4.246], [3.48, 4.365, 0.769], [3.646, 12.172, 2.548], [13.77, 1.087, 2.106], [12.181, 0.388, 10.642], [12.136, 13.147, 14.542], [0.955, 11.498, 5.498]]}}, "structure_relaxed_by_dft": {"cubic_cell_side_angstrom": 14.82, "positions_angstrom": {"Ag": [[14.558, 8.013, 6.001], [14.746, 11.613, 0.841], [7.189, 0.805, 5.578], [5.915, 13.623, 8.771], [6.388, 0.571, 11.128], [6.256, 3.437, 10.651], [10.279, 4.971, 13.348], [1.689, 13.774, 7.397], [7.698, 11.575, 7.834], [10.722, 13.542, 12.537], [10.853, 13.103, 4.215], [8.364, 5.245, 9.19], [6.722, 6.923, 1.099], [12.949, 11.481, 5.557], [2.621, 1.32, 0.716], [13.882, 4.327, 10.706], [10.418, 5.388, 1.434], [1.581, 3.62, 11.869], [0.908, 4.802, 2.359], [4.693, 7.285, 3.466], [4.183, 12.753, 13.644], [6.126, 7.542, 6.078]], "Te": [[4.483, 1.08, 13.293], [0.019, 14.314, 12.728], [12.468, 7.762, 4.089], [13.078, 10.388, 2.864], [4.602, 12.242, 10.926], [9.796, 9.498, 14.683], [7.388, 11.122, 11.476], [12.837, 9.586, 7.668], [0.373, 9.781, 13.541], [4.943, 9.649, 4.761], [8.499, 13.553, 9.96], [13.658, 13.898, 4.128], [10.45, 11.867, 1.564], [4.216, 3.807, 12.733], [9.138, 7.383, 12.572], [6.212, 13.554, 2.287], [2.35, 6.373, 8.942], [14.772, 11.61, 8.876], [1.099, 9.791, 2.811], [10.379, 10.774, 12.011], [9.121, 3.355, 11.167], [8.095, 5.997, 4.738], [0.273, 4.11, 6.067], [0.752, 2.195, 9.59], [12.128, 4.765, 4.691], [13.994, 11.604, 11.596], [9.788, 14.458, 6.508], [9.261, 10.951, 5.554], [9.577, 1.458, 9.01], [10.8, 1.371, 0.313], [7.339, 10.475, 3.33], [8.87, 2.369, 3.987], [7.02, 12.639, 13.948], [12.325, 13.358, 7.829], [0.109, 2.156, 13.964], [3.898, 10.388, 0.439], [6.082, 4.908, 3.001], [2.246, 8.683, 10.506], [1.501, 6.153, 4.7], [5.163, 4.898, 6.751], [14.159, 0.516, 6.479], [12.334, 2.655, 12.344], [8.289, 0.13, 13.068], [9.316, 0.037, 2.457], [1.386, 1.979, 3.123], [7.416, 3.044, 7.596], [12.544, 7.209, 1.051], [9.046, 7.491, 2.558], [2.25, 9.232, 6.47], [5.817, 13.253, 6.076], [1.826, 13.493, 0.003], [10.46, 11.352, 9.028], [13.202, 4.483, 1.281], [12.769, 6.373, 12.725], [4.953, 1.45, 8.911], [0.786, 6.21, 12.614], [10.288, 8.237, 6.383], [4.737, 7.373, 12.104], [8.921, 3.401, 0.388], [3.418, 14.51, 5.086], [6.887, 5.882, 13.275], [3.464, 10.643, 8.772], [5.314, 1.371, 1.59], [3.705, 7.185, 0.831], [6.494, 9.122, 8.433], [12.674, 7.957, 10.21], [8.961, 7.927, 9.013], [11.268, 5.442, 7.257], [0.802, 7.663, 0.801], [6.647, 9.699, 0.372], [11.258, 1.94, 5.404], [2.578, 3.425, 7.705], [2.624, 14.76, 9.8], [13.977, 5.948, 8.459], [5.3, 5.863, 9.579], [4.765, 2.099, 4.386], [3.307, 4.376, 0.91], [3.673, 12.411, 2.638], [13.878, 1.052, 1.94], [12.373, 0.312, 10.907], [12.448, 13.112, 0.006], [1.107, 11.651, 5.565]]}}, "run_times": ["melt and quench on the learned potential PET-MAD-S 1.6 (with VASP's single points, to correct its pressure), 6 runs (97 to 104 atoms): 4,708 to 5,902 s each on 4 vCPUs (AMD EPYC).", "r²SCAN+rVV10 relaxation in VASP, 6 runs (97 to 104 atoms): 1,238 to 3,081 s each on 16 vCPUs (AMD EPYC).", "a step, with no result, 4 runs: 96 to 354 s each on 16 vCPUs (AMD EPYC).", "r²SCAN+rVV10 elastic constants in VASP, 5 runs (97 to 104 atoms): 1,398 to 2,462 s each on 16 vCPUs (AMD EPYC, Intel Xeon).", "HSE06 levels in VASP, 4 runs (97 to 104 atoms): 287 to 372 s each on 16 vCPUs (AMD EPYC).", "r²SCAN optical spectrum in VASP, 4 runs (97 to 104 atoms): 992 to 1,500 s each on 16 vCPUs (AMD EPYC).", "r²SCAN+rVV10 elastic constants in VASP, with no result: 298 s on 16 vCPUs (AMD EPYC)."]}